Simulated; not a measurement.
{"material": "amorphous In₆₁Al₃₉ oxide", "nominal_atomic_percent": {"Al": 15.6, "In": 24.4, "O": 60.0}, "how_its_cells_were_made": "The learned potential PET-MAD-S 1.6 cooled 6 melts of about 100 atoms (starting temperature 3200 to 3800 K) at 70 to 83 K/ps, with its pressure corrected to DFT's, to 45% of their starting temperature, and then to 300 K in a few ps. VASP, in r²SCAN+rVV10 without spin, then relaxed each glass's atoms and volume at 0 K. Springs kept the hot anions from pairing. So fast a quench leaves more disorder than a real glass has, and the composition may really crystallise or unmix.", "cells": 6, "density": {"method": "The volume that VASP's r²SCAN+rVV10 gave after the learned potential's quench.", "known_error": "It was 4% from the measured density (root mean square) in 45 oxide glasses and dense films.", "g_per_cm3": 5.58}, "thermal_conductivity": {"method": "Calculated by the harmonic theory of Allen and Feldman, in r²SCAN+rVV10 without spin, by our plane-wave PAW DFT code. That relaxed each cell's atoms again at its volume, to 0.003 eV/Å, and found its force constants by perturbation theory, at 500 eV and Γ. They were interpolated to 4×4×4 wavevectors, with the long-ranged forces of the Born charges. A mode's diffusivity sums its couplings to the others by the heat flux, and we gave that sum's delta function a Gaussian's standard deviation of 1.2 meV, which is four spacings of the lower half of the modes. The modes have Bose–Einstein statistics, and the structure is frozen at every temperature. Anharmonicity, the long free paths of sound waves, any electrons' heat and a film's interfaces are left out.", "known_error": "It usually reads low, and it failed its check on films. For about 55 bulk oxide glasses at room temperature, it gave a median 0.8 of the measured value, and 0.65 to 1.1 for eight in ten. About a quarter of those were measured as diffusivities, which we multiplied by our own heat capacities. For 19 oxide and nitride films the median was 0.8 too, but that range was 0.5 to 1.6, and it predicted the changes between one laboratory's films no better than assuming none. In–Zn and In–Ga–Zn oxides read 0.45 to 0.75, and no oxide of Hf or Zr could be checked. Other temperatures are nearly unchecked, and the cold values can be much lower still, as Si₃N₄'s was at 100 K.", "numerical_tests": "In tests on three to fourteen oxide cells each, other k-points, a higher cutoff or HSE06 moved the value at 300 K by under 2%. Twice the atoms moved Al₂O₃'s by 2%, and SiO₂'s by −1 ± 8%. VASP's force constants, with our own sum, agreed within 3% in two cells.", "cautions": ["Some of these results are doubtful; see the notes after them."], "at_300_k_w_per_m_k": 0.794, "its_standard_error_over_the_cells": 0.01, "by_cell_at_300_k_w_per_m_k": {"1": 0.756, "2": 0.765, "3": 0.834, "4": 0.812, "5": 0.777, "6": 0.822}, "thermal_diffusivity_at_300_k_mm2_per_s": 0.324, "by_temperature_w_per_m_k": {"100 K": 0.409, "150 K": 0.558, "200 K": 0.664, "250 K": 0.74, "300 K": 0.794, "400 K": 0.862, "500 K": 0.899, "600 K": 0.922}, "notes_on_the_results": {"cautions": ["In cell 6, the Bragg reflections are near or over our limit for a glass, so there may be some crystalline order."]}}, "minimum_thermal_conductivity": {"method": "Cahill and Pohl's formula, for comparison, with the speeds of sound from Voigt's averages of VASP's r²SCAN+rVV10 elastic constants. For those a learned potential proposed how the ions follow a strain.", "known_error": "For about 75 oxides and nitrides, the value at 300 K was a median 1.0 times the measured one, and 0.7 to 1.6 for eight in ten. Such cells' Young's moduli average about a fifth under the measured ones, so the speeds are probably a tenth low.", "longitudinal_and_transverse_speeds_km_per_s": [5.42, 2.82], "at_300_k_w_per_m_k": 1.0, "at_high_temperature_w_per_m_k": 1.1}, "thermodynamics": {"method": "Our harmonic sums over the same r²SCAN+rVV10 modes of our DFT code, at constant volume.", "known_error": "They weren't checked against measurements. They leave out anharmonicity, expansion, the glass transition and the configurational entropy.", "heat_capacity_j_per_g_k": {"100 K": 0.178, "150 K": 0.268, "200 K": 0.342, "250 K": 0.398, "300 K": 0.44, "400 K": 0.494, "500 K": 0.526, "600 K": 0.546}, "vibrational_entropy_at_300_k_j_per_k_and_mole_of_atoms": 19.0, "zero_point_energy_mev_per_atom": 72.0}, "vibrations": {"method": "Our sums over the same harmonic r²SCAN+rVV10 modes and Allen–Feldman diffusivities of our DFT code, with the cells pooled. A participation ratio is 1 where all atoms share a mode's energy equally.", "known_error": "They weren't checked against measurements. In four cells of various glasses, VASP's wavenumbers agreed within about 5 cm⁻¹ (root mean square). So small a cell describes the lowest band poorly, and overstates a localised mode's participation ratio.", "columns": ["per cent of the modes", "their mean diffusivity in mm²/s", "per cent of the conductivity at 300 K", "their mean participation ratio at Γ", "per cent of the infrared intensity at Γ, by the Born charges of every cell"], "by_wavenumber_per_cm": {"0 to 50": [1.3, 0.979, 5.5, 0.16, 0.2], "50 to 100": [7.4, 0.493, 15.1, 0.22, 1.1], "100 to 150": [9.7, 0.417, 16.5, 0.26, 2.0], "150 to 200": [8.5, 0.373, 12.6, 0.34, 3.6], "200 to 250": [7.5, 0.311, 8.9, 0.4, 4.3], "250 to 300": [6.8, 0.284, 7.1, 0.4, 6.0], "300 to 350": [7.1, 0.285, 6.9, 0.38, 6.4], "350 to 400": [7.1, 0.274, 6.3, 0.36, 7.0], "400 to 450": [6.6, 0.267, 5.3, 0.34, 9.3], "450 to 500": [6.4, 0.248, 4.4, 0.32, 11.3], "500 to 550": [6.0, 0.24, 3.7, 0.29, 9.1], "550 to 600": [5.1, 0.214, 2.5, 0.24, 6.0], "600 to 650": [4.5, 0.174, 1.6, 0.21, 6.6], "650 to 700": [4.2, 0.164, 1.3, 0.17, 6.1], "700 to 750": [3.8, 0.161, 1.0, 0.14, 6.4], "750 to 800": [3.3, 0.15, 0.7, 0.13, 5.8], "800 to 850": [2.6, 0.148, 0.5, 0.1, 5.4], "850 to 900": [1.5, 0.091, 0.2, 0.06, 2.4], "900 to 950": [0.4, 0.053, 0.0, 0.03, 0.7], "950 to 1000": [0.2, 0.045, 0.0, 0.03, 0.6]}}, "dielectric_response": {"method": "Perturbation theory in r²SCAN+rVV10 by our DFT code, on a shifted 2×2×2 mesh, with the ions' part from the harmonic modes at Γ. One soft mode can dominate that part in a cell, so these are medians over every cell.", "known_error": "These weren't themselves checked against measurements. In 356 oxide cells both constants were a median 2% above those of a method in VASP, whose static constant erred by about 25% against measured oxides. That one was 1.6 to 1.8 times too high for five of nine films with much La or Zr, and only 0.4 to 0.6 of the four highest measured constants, those of Nb₂O₅, SrTa₂O₆, LaLuO₃ and a bismuth borate.", "electronic_dielectric_constant": 3.77, "static_dielectric_constant": 12.9, "mean_born_charges_e": {"Al": 2.79, "In": 3.22, "O": -2.03}}, "run_times": ["r²SCAN+rVV10 relaxation, perturbation theory with a field and Allen–Feldman sums in our DFT code, 6 runs (100 atoms): 503 to 611 s each on 16 vCPUs (AMD EPYC)."]}